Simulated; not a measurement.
{"formula": "CaAlF5", "space_group": "C2/c", "property": "point defect", "of": {"defect": "Ca vacancy"}, "method": {"name": "r²SCAN supercell at one k-point, searched from several starting structures in PBEsol, corrected for its size, and set against HSE06's band edges", "program": "VASP 6.6.1, with our DFT code for the band edges and the permittivity, and pydefect 0.10.1 for the correction", "known_error": "This sort of defect wasn't checked systematically, but donors' levels deeper than 0.1 eV were 0.4 eV from measured ones on average, and anion vacancies' 0.6 eV; formation energies were 0.5 eV off for Schottky and Frenkel pairs, nearly all in halides, and a like calculation of neutral oxygen vacancies was 0.8 eV off."}, "notes": ["Charges from +2 to −2 were calculated, in a supercell of 70 atoms whose images lie 9.7 Å apart. There, at one mean-value k-point, away from Γ, VASP relaxed 37 defect structures with PBEsol, and then, with r²SCAN, the best at each charge that the defect held. A relaxation stops, often at its first step in the second functional, once it is predicted to gain under 4 meV more in the first or 8 meV in the second, and that gain is counted. One that runs out of steps may have up to 50 meV left. The size correction (after Kumagai and Oba) uses a static permittivity of 4.4 to 6.6 by axis.", "The remaining notes are on the crystal's structure and ground state.", "The gap of a halide in r²SCAN is typically 25 to 35% too narrow, by our tests."], "caution": "Some of these results are doubtful; see the notes after them.", "values": {"stable_charges": null, "transition_levels": null, "formation_energy_with_fermi_level_at_valence_band_top_eV": null, "formation_energy_with_fermi_level_in_mid_gap_eV": null}, "structure": {"cell": {"a": 8.722, "b": 6.311, "c": 7.324, "beta": 114.95}, "sites": [["Ca", "4e", 0, 0.4553, 0.25], ["Al", "4a", 0, 0, 0], ["F", "4e", 0, 0.0598, 0.25], ["F", "8f", 0.0123, 0.2836, 0.9725], ["F", "8f", 0.2219, 0.0188, 0.6139]], "relaxed_in": "r²SCAN", "starting_structure": "a measured one from the Crystallography Open Database"}, "ground_state": {"method": "r²SCAN", "program": "our DFT code", "energy_above_hull_meV_per_atom": 5, "magnetic_order": "none"}, "notes_on_the_results": {"notes": ["The band edges are HSE06's, by our DFT code, 9.6 eV apart. Aligned by the mean electrostatic potential, HSE06's valence-band top lies 1.11 eV below r²SCAN's, and its conduction-band bottom 0.31 eV above r²SCAN's, whose gap is 8.21 eV with the supercell's settings. Unless it is said below, a deep level stays put while those edges move, so its depth changes by that edge's shift.", "The defect's levels aren't settled, since at a charge of +2 and 0 a run didn't finish or didn't settle.", "The study goes on without counting those runs of the defect, so none of the numbers below is settled. As the Fermi level rises through the gap, the defect's charge goes from 0 to −1, then −2. (0/−1) isn't settled: at a charge of 0, a state that holds its hole may be missing. (−1/−2) lies 4.34 eV above the valence-band top and 5.29 eV below the conduction-band bottom: its hole traps itself on a single F (one with 1 Al neighbour). That comes from the closed shell's own orbital, counted from the band edge, which avoids the self-interaction that spreads such a carrier. This level moves with that edge, so HSE06's shift is no part of its depth. It isn't known whether the defect can turn positive.", "At a charge of −2, its 7 nearest F (at first 2.21 to 2.50 Å away) move about 0.1 Å outwards. At a charge of −1 the defect has the trapped hole. 95% of its orbital is on one F. The F's bond to Al, of 1.69 Å, lengthens by 0.32 Å. Farther out, one F at 2.51 Å moves most, by 0.34 Å.", "Formation energy, not settled: −0.55 eV with the Fermi level in mid-gap (4.49 eV or less at the valence-band top and −10.18 eV at the conduction-band bottom), under the conditions of growth that favour the defect most, with a chemical potential, counted from the element at 0 K, of −10.55 eV for Ca, in equilibrium with F₂ gas at 1000 K and 1 bar and solid CaF₂ from the Materials Project. Under the conditions that favour it least, it costs 8.14 eV more. Where the energy is below zero, the defect would form until it had moved the Fermi level. These energies put the crystal 5 meV per atom above its competing phases of other formulas, which is within the functional's error, so it is taken as level with them, which narrows the chemical potentials' range or fixes them.", "At a charge of −1 the defect can capture an electron from the conduction-band bottom, which frees 5.29 eV. Its luminescence isn't settled, since its levels aren't, so these numbers are only for information. The atoms then move, by 3.0 amu^½ Å in mass-weighted distance, and give 2.09 eV to phonons, so the emission peaks at 3.20 eV. Of that relaxation, 0.62 eV is the correction for the cell's size, mostly for the ions' polarisation beyond it. The motion and its forces are only those within the cell. By the forces that set off that motion, the phonons' mean energy is 54 meV, and so the Huang–Rhys factor is 39. That makes the band 0.79 eV wide at half its height in the cold, and 0.90 eV at 300 K. The two states' parabolas cross 1.2 eV up, which is the classical barrier to capture without light. Any error in HSE06's gap passes into these energies.", "At a charge of +2 and 0 at least one starting structure didn't settle, or rearranged the whole cell, and is left out. At a charge of 0 or above, the vacancy's holes can bond the anions around it in many ways. So further starting structures brought those anions together, or moved one towards the empty site. The most promising new structures, if any, were also relaxed in r²SCAN, and count where it finds them clearly lower. A still lower one isn't ruled out.", "These further numbers aren't settled. States at a charge of +1 and 0 aren't counted, since this method can't put a further, loosely held hole on the same footing as the trapped first one. If they are counted, then by r²SCAN's own states, at +2, +1, 0, −1 and −2, without the trapped one, (+1/0) lies 1.19 eV above the valence-band top, and (0/−1) lies 1.72 eV above the valence-band top."]}, "run_times": {"this_property": ["Our DFT code, r²SCAN single point (14 atoms, 60 k-points): 7 s on 4 vCPUs (AMD EPYC).", "Our DFT code, HSE06 single point with band energies (14 atoms, 32 k-points, bands at 2 k-points): 44 s on 16 vCPUs (AMD EPYC).", "Our DFT code, r²SCAN single point with band energies (14 atoms, 100 k-points, bands at 4 k-points): 11 s on 4 vCPUs (AMD EPYC).", "Our DFT code, r²SCAN DFPT Γ-point phonons, permittivity and Born charges with their ground state (14 atoms, 60 k-points, further k-points of its own for the field's response): 19 s on 16 vCPUs (AMD EPYC).", "pydefect, finite-size charge corrections, 34 runs: 2 to 6 s each on 4 vCPUs (AMD EPYC), summing to 89 s.", "Its runs, timed or not, include those on the perfect crystal, and any on an element, but not those behind its hull of competing phases."]}}